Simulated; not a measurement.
{"title": "Dissociative adsorption, on bare α-Al₂O₃(0001): CoCp₂ dissociates at its bond to Cp", "sort": "dissociative adsorption", "process": "Steps of this sort occur in chemical vapour and atomic layer deposition. These molecules and this surface are one of many combinations that were calculated for comparison, and need not be a working process.", "equation": "CoCp₂ → Co(C₅H₅)* + C₅H₅*", "notation": "A star marks what is bound to the surface. Cp is cyclopentadienyl.", "surface": "bare α-Al₂O₃(0001)", "molecules": ["CoCp₂, bis(cyclopentadienyl)cobalt"], "series": [{"series": "on several surfaces: CoCp₂ dissociates at its bond to Cp", "what_changes": "the surface", "here": "bare α-Al₂O₃(0001)"}, {"series": "on bare α-Al₂O₃(0001): M(C₅H₅)₂ dissociates at its bond to Cp", "what_changes": "the central atom M", "here": "Co"}], "method": {"slab": "The slab was cut from the bulk crystal, with 4 Al–O₃–Al layers, of which the lowest is held. Its back is bare and relaxed. The cell has r²SCAN+rVV10's own lattice constants. For this record DFT relaxed all but the 35 held atoms of the slab's 140 (Al₅₆O₈₄), in a periodic cell of 12.58 by 12.58 Å at 120° (1.37 nm²) that is 25 Å high.", "dft": "Plane-wave PAW DFT in our DFT code, with a cutoff of 540 eV (around which the plane waves fade out), the Γ point alone, Gaussian smearing of 0.01 eV and a dipole correction. Each gas is one molecule in a box, at the same cutoff. Structures were converged on r²SCAN+rVV10's own forces, to 0.03 eV/Å unless a doubt says otherwise, by our optimiser, in which a learned potential only chooses the next point. Each energy is then a single point with a search for lower electronic states, magnetic ones included. The values in HSE06-D3(BJ), rev-vdW-DF2 and RPBE are such single points on r²SCAN+rVV10's structures, and not those methods' own minima or saddles. RPBE has no dispersion term, so can put a state that dispersion binds, as it does a large adsorbed molecule, far too high.", "search": "Paths were searched with the potential PET-MAD (PET-MAD-S 1.6, learned from r²SCAN without spin), with D3(BJ) added. From 6 choices of reacting atoms it relaxed 325 poses with the bonds half made, tried to climb from 50 of them to saddles, and drove the bonds from 30 other starts, and found 10 paths, repeats included. The choices were of these sorts: with the molecule's Co brought to an O atom bonded to three Al, and its C to an Al atom bonded to three O, across the bond between those; with the molecule's Co brought to an O atom bonded to three Al, and its C to an Al atom bonded to three O. A second learned potential made 163 further searches for saddles and relaxed 200 poses of the adsorbed gas. The path that is given began as the second potential's proposal. 3 of the lowest paths were then tried in DFT. The record gives one that runs downhill from the gas if there is one, and otherwise the lowest, preferring those without side reactions. Each saddle has a negative curvature in DFT, and was followed down on both sides. A lower path, or another reaction altogether, may exist. Any barrier between the gas and the path's start wasn't searched for in DFT.", "zero_point_terms": "They are harmonic, from the vibrations of 19 atoms at and around the reacting bonds, with all the others held. Each is for r²SCAN+rVV10's own states, and needn't suit a method whose value is between others. None is given for a value whose free molecule isn't wholly among those atoms. ", "warnings": "The optimiser's points go through the program's interface for dynamics, which can warn of a trajectory's energy whenever the search jumps to an unrelated structure. A real change of electronic state at a given structure shows against its single point, and is then listed as a doubt."}, "known_errors": ["This sort of step missed our check against measurements. Against 2 measured activation energies of water's and methanol's sticking on Si(001), with zero-point terms added, r²SCAN+rVV10 was off by 0.45 eV on average (123% of their mean size), and too low in each. On the same structures the error was 0.27 eV (74%) in HSE06-D3(BJ), 0.33 eV (92%) in rev-vdW-DF2, 0.15 eV (40%) in RPBE. An apparent activation energy of sticking is only a rough measure of the saddle's energy from the gas. No precursor was checked.", "In 97 random steps of this kind, searched with one potential, a second search with twice the tries found a path more than 0.1 eV lower, or one with no barrier, in 16, where barriers averaged 0.9 eV. Three slower ones hadn't ended, and neither search can find a mechanism that wasn't among its routes.", "On our structures, mostly of non-metals, VASP's single points repeated 133 of r²SCAN+rVV10's barriers to 0.008 eV on average (1% of their mean size), and 159 reaction energies to 0.012 eV (1%). A finer k-mesh moved such values by under 0.01 eV on average (under 1%), and by 0.17 eV at most.", "Energies are electronic ones, extrapolated to no smearing, with no zero-point, thermal or entropy terms and no spin–orbit coupling. They hold for this slab and coverage, and the slab's size wasn't varied for this case."], "doubts": ["Some of these results are doubtful; see the notes after them."], "reacting_bonds": {"site_and_mechanism": "with the molecule's Co brought to an O atom bonded to three Al, and its C to an Al atom bonded to three O", "bonds_to_form": ["Co141–O125", "C142–Al139"], "bonds_to_break": ["Co141–C142", "Co141–C143", "Co141–C144", "Co141–C145", "Co141–C146"]}, "outcome": "One saddle was found on the path.", "values": [{"quantity": "barrier", "definition": "The energy of the saddle less that of intermediate 1.", "eV": {"r²SCAN+rVV10": 1.25, "HSE06-D3(BJ)": 0.7, "rev-vdW-DF2": 1.74, "RPBE": 1.64}, "agreement": "The slab's 3 methods with dispersion span 1.04 eV, or 83% of r²SCAN+rVV10's value.", "zero_point_term_to_add_eV": {"r²SCAN+rVV10": -0.06}}, {"quantity": "saddle's energy from the gas", "definition": "The energy of the saddle less that of the reactants apart. It's negative where the saddle lies below the gas's level.", "eV": {"r²SCAN+rVV10": -0.07, "HSE06-D3(BJ)": -0.71, "rev-vdW-DF2": 0.58, "RPBE": 1.31}, "agreement": "The slab's 3 methods with dispersion disagree on the sign, and span 1.29 eV. RPBE, without dispersion, has the opposite sign to r²SCAN+rVV10."}, {"quantity": "reverse barrier", "definition": "The energy of the saddle less that of the path's end.", "eV": {"r²SCAN+rVV10": 1.6, "HSE06-D3(BJ)": 1.76, "rev-vdW-DF2": 1.29, "RPBE": 0.82}, "agreement": "The slab's 3 methods with dispersion span 0.47 eV, or 29% of r²SCAN+rVV10's value.", "zero_point_term_to_add_eV": {"r²SCAN+rVV10": 0.01}}, {"quantity": "adsorption energy", "definition": "The energy of intermediate 1 less that of the reactants apart. It's negative where the gas binds, before it reacts. Only places near the reacting sites were searched.", "eV": {"r²SCAN+rVV10": -1.33, "HSE06-D3(BJ)": -1.41, "rev-vdW-DF2": -1.16, "RPBE": -0.33}, "agreement": "The slab's 3 methods with dispersion agree on the sign, and span 0.25 eV, or 19% of r²SCAN+rVV10's value. RPBE, without dispersion, has the same sign as r²SCAN+rVV10."}, {"quantity": "reaction energy", "definition": "The energy of the path's end less that of the reactants apart. It's negative where the step releases energy. The product is the minimum in which this path ends, and may not be the lowest.", "eV": {"r²SCAN+rVV10": -1.68, "HSE06-D3(BJ)": -2.48, "rev-vdW-DF2": -0.7, "RPBE": 0.48}, "agreement": "The slab's 3 methods with dispersion agree on the sign, and span 1.78 eV, or 106% of r²SCAN+rVV10's value. RPBE, without dispersion, has the opposite sign to r²SCAN+rVV10."}, {"quantity": "reaction energy to the lowest product found", "definition": "The same equation's energy, to the lowest product of a separate search over sites and conformers, which a learned potential proposed and DFT relaxed. No path to that product was calculated. This case's series take this value. Its route or site, before it relaxed: with the molecule's Co brought to an O atom bonded to three Al, and its C to an Al atom bonded to three O. In it O125 is bonded to Al138, Al111, Al104 and Co141; Al139 is bonded to O126, O130, O118 and C142; Co141 is bonded to O125, O118, O132, C152 and C153; C142 is bonded to H147, C143, C146 and Al139; C143 is bonded to H148, C144 and C142; C144 is bonded to H149, C143 and C145; C145 is bonded to H150, C146 and C144; C146 is bonded to H151, C145 and C142.", "eV": {"r²SCAN+rVV10": -1.75, "HSE06-D3(BJ)": -2.61, "rev-vdW-DF2": -0.74, "RPBE": 0.4}, "agreement": "The slab's 3 methods with dispersion agree on the sign, and span 1.87 eV, or 107% of r²SCAN+rVV10's value. RPBE, without dispersion, has the opposite sign to r²SCAN+rVV10."}], "rate_constants": {"about": "log₁₀ of rates in s⁻¹ over one saddle at one site, by harmonic transition-state theory. Each takes its method's energies, and r²SCAN+rVV10's quantum vibrations of the atoms that the zero-point terms cover, with those under 50 cm⁻¹ raised to that. The spread is that of the methods with dispersion. It isn't the whole error, since tunnelling, other paths, anharmonic motion and the other atoms' entropy are left out. None is given where a barrier is too low for the theory, or from a molecule that the method binds by under 3kT. They haven't been checked against measurements, and aren't rates of growth or etching.", "tables": [{"of": "From intermediate 1 over the saddle. The molecule can desorb instead, so this doesn't rank gases by how readily they react. ", "rates": [{"spread_in_decades": 14.1}, {"celsius": 200, "log10_per_second": {"r²SCAN+rVV10": 0.9, "HSE06-D3(BJ)": 6.8, "rev-vdW-DF2": -4.3, "RPBE": -3.2}, "spread_in_decades": 11.1}, {"celsius": 300, "log10_per_second": {"r²SCAN+rVV10": 3.2, "HSE06-D3(BJ)": 8.1, "rev-vdW-DF2": -1.1, "RPBE": -0.2}}, {"celsius": 400, "log10_per_second": {"rev-vdW-DF2": 1.2, "RPBE": 1.9}}]}, {"of": "Backwards from the path's end over the saddle. ", "rates": [{"spread_in_decades": 6.5}, {"celsius": 200, "log10_per_second": {"r²SCAN+rVV10": -4.4, "HSE06-D3(BJ)": -6.2, "rev-vdW-DF2": -1.1, "RPBE": 3.9}, "spread_in_decades": 5.1}, {"celsius": 300, "log10_per_second": {"r²SCAN+rVV10": -1.4, "HSE06-D3(BJ)": -2.9, "rev-vdW-DF2": 1.3, "RPBE": 5.4}, "spread_in_decades": 4.2}, {"celsius": 400, "log10_per_second": {"r²SCAN+rVV10": 0.7, "HSE06-D3(BJ)": -0.5, "rev-vdW-DF2": 3.0, "RPBE": 6.5}, "spread_in_decades": 3.5}]}]}, "notes": ["Where two minima follow each other on the path, the saddle between them wasn't located. They can differ in conformation or in bonding.", "HSE06-D3(BJ)'s values are less sure, since the program warned of the saddle and the path's end (dispersion reference change).", "rev-vdW-DF2's values are less sure, since the program warned of the saddle (changed spin).", "In rev-vdW-DF2 the atoms' moments differ much from r²SCAN+rVV10's in the saddle."], "states": {"about": "All of these are r²SCAN+rVV10's, unless a key names another method. An atom's number is its place in the cell, and a bonded neighbour is any atom within about 1.3 times the sum of the covalent radii, which at a saddle can be a mere contact. Energies count from the surface before the step, with any arriving gas far away. An imaginary wavenumber is from DFT's curvature along a direction that the optimiser's model gave, so its size is a lower limit. Atoms' moments are Hirshfeld's. A slab's gap and edges are those of the whole thin slab at its k-points, surface states and underside included, so they aren't the material's own. Where a molecule has no bound empty level, its LUMO is a state of its box. The dipole is the whole cell's, and is positive where its positive end is on top.", "in_order": [{"state": "the surface before the step", "is": "a minimum", "bonded_neighbours_Å": {"O125": "Al138 1.69, Al111 1.80, Al104 1.89", "Al139": "O126 1.69, O130 1.69, O118 1.69"}, "bader_charges_e": {"O125": -1.71, "Al139": 2.55}, "gap_eV": {"r²SCAN+rVV10": 5.37, "HSE06-D3(BJ)": 6.18}, "band_edges_from_the_vacuum_eV": {"r²SCAN+rVV10": {"highest_filled": -6.65, "lowest_empty": -1.29}, "HSE06-D3(BJ)": {"highest_filled": -7.37, "lowest_empty": -1.19}}, "dipole_e_Å": 0.01}, {"state": "the arriving gas", "is": "a molecule of CoC₁₀H₁₀", "lengths_Å": {"Co141–C142": 2.12, "Co141–C143": 2.06, "Co141–C144": 2.12, "Co141–C145": 2.09, "Co141–C146": 2.07}, "bonded_neighbours_Å": {"Co141": "10 C at 2.06 to 2.12", "C142": "H147 1.08, C146 1.41, C143 1.43, Co141 2.12", "C143": "H148 1.08, C142 1.43, C144 1.43, Co141 2.06", "C144": "H149 1.08, C145 1.41, C143 1.43, Co141 2.12", "C145": "H150 1.08, C144 1.41, C146 1.44, Co141 2.09", "C146": "H151 1.08, C142 1.41, C145 1.44, Co141 2.07"}, "bader_charges_e": {"Co141": 0.78, "C142": -0.1, "C143": -0.14, "C144": -0.1, "C145": -0.12, "C146": -0.13}, "moments_muB": {"molecule": 1.0, "Co141": 0.81}, "homo_lumo_gap_eV": {"r²SCAN+rVV10": 0.87, "HSE06-D3(BJ)": 2.43}}, {"state": "the path's start", "is": "a minimum", "energy_eV": -1.33, "lengths_Å": {"Co141–O125": 6.09, "C142–Al139": 2.15, "Co141–C142": 2.19, "Co141–C143": 2.05, "Co141–C144": 2.08, "Co141–C145": 2.08, "Co141–C146": 2.05}}, {"state": "intermediate 1", "is": "a minimum", "energy_eV": -1.33, "lengths_Å": {"Co141–O125": 6.11, "C142–Al139": 2.15, "Co141–C142": 2.19, "Co141–C143": 2.04, "Co141–C144": 2.07, "Co141–C145": 2.07, "Co141–C146": 2.05}, "bonded_neighbours_Å": {"O125": "Al138 1.69, Al111 1.80, Al104 1.89", "Al139": "O126 1.72, O118 1.72, O130 1.72, C142 2.15", "Co141": "10 C at 2.04 to 2.19", "C142": "H147 1.09, C143 1.45, C146 1.45, Al139 2.15, Co141 2.19", "C143": "H148 1.08, C144 1.42, C142 1.45, Co141 2.04", "C144": "H149 1.08, C145 1.42, C143 1.42, Co141 2.07", "C145": "H150 1.08, C144 1.42, C146 1.42, Co141 2.07", "C146": "H151 1.08, C145 1.42, C142 1.45, Co141 2.05"}, "bader_charges_e": {"O125": -1.72, "Al139": 2.55, "Co141": 0.79, "C142": -0.42, "C143": -0.12, "C144": -0.07, "C145": -0.08, "C146": -0.13, "sum over the atoms from the gas": 0.05}, "moments_muB": {"cell": 1.0, "Co141": 0.8}, "gap_eV": {"r²SCAN+rVV10": 1.28, "HSE06-D3(BJ)": 2.8}, "dipole_e_Å": 0.65}, {"state": "the saddle", "is": "a saddle", "energy_eV": -0.07, "lengths_Å": {"Co141–O125": 4.15, "C142–Al139": 2.2, "Co141–C142": 2.22, "Co141–C143": 2.04, "Co141–C144": 2.7, "Co141–C145": 3.17, "Co141–C146": 2.93}, "angles_deg": {"C142–Co141–O125": 54, "C143–Co141–O125": 82, "C144–Co141–O125": 107, "C145–Co141–O125": 99, "C146–Co141–O125": 75, "Co141–C142–Al139": 129}, "imaginary_wavenumber_per_cm": 100, "bonded_neighbours_Å": {"O125": "Al138 1.69, Al111 1.81, Al104 1.91", "Al139": "O130 1.72, O126 1.72, O118 1.73, C142 2.20", "Co141": "C143 2.04, C155 2.12, C156 2.15, C154 2.18, C142 2.22, C152 2.23, C153 2.26", "C142": "H147 1.10, C146 1.43, C143 1.48, Al139 2.20, Co141 2.22", "C143": "H148 1.09, C144 1.41, C142 1.48, Co141 2.04", "C144": "H149 1.08, C145 1.41, C143 1.41", "C145": "H150 1.08, C146 1.39, C144 1.41", "C146": "H151 1.08, C145 1.39, C142 1.43"}, "bader_charges_e": {"O125": -1.71, "Al139": 2.55, "Co141": 0.97, "C142": -0.51, "C143": -0.27, "C144": -0.06, "C145": -0.04, "C146": -0.04, "sum over the atoms from the gas": 0.02}, "moments_muB": {"cell": 3.0, "Co141": 2.4, "C146": 0.11}, "gap_eV": {"r²SCAN+rVV10": 1.27, "HSE06-D3(BJ)": 3.02}, "dipole_e_Å": 0.51}, {"state": "the path's end", "is": "a minimum", "energy_eV": -1.68, "lengths_Å": {"Co141–O125": 1.98, "C142–Al139": 2.05, "Co141–C142": 3.19, "Co141–C143": 3.96, "Co141–C144": 5.21, "Co141–C145": 5.44, "Co141–C146": 4.42}, "bonded_neighbours_Å": {"O125": "Al138 1.77, Al111 1.85, Al104 1.99, Co141 1.98", "Al139": "O126 1.72, O130 1.75, O118 1.83, C142 2.05", "Co141": "O125 1.98, O132 2.01, O118 2.03, C156 2.12, C155 2.24", "C142": "H147 1.09, C143 1.46, C146 1.46, Al139 2.05", "C143": "H148 1.08, C144 1.37, C142 1.46", "C144": "H149 1.08, C143 1.37, C145 1.43", "C145": "H150 1.08, C146 1.37, C144 1.43", "C146": "H151 1.08, C145 1.37, C142 1.46"}, "bader_charges_e": {"O125": -1.64, "Al139": 2.54, "Co141": 1.23, "C142": -0.55, "C143": -0.07, "C144": -0.04, "C145": -0.04, "C146": -0.09, "sum over the atoms from the gas": -0.18}, "moments_muB": {"cell": 3.0, "Co141": 2.58}, "gap_eV": {"r²SCAN+rVV10": 0.98, "HSE06-D3(BJ)": 2.71}, "dipole_e_Å": -0.33, "other_bonds_since_the_reactants": "O82–Al138, O89–Al138, O97–Al138, O118–Co141, O132–Co141 and Al134–C154 formed, and Co141–C152, Co141–C153 and Co141–C154 parted"}]}, "structures": {"about": "Positions in Å of the reacting groups and the atoms that hold them, with the vacuum along +z. The slab is periodic in its plane, so two bonded atoms may be printed a cell apart. The minima and saddles are r²SCAN+rVV10's.", "the path's start": "Al104 10.76 2.09 11.48; Al111 8.10 1.58 11.76; O118 10.53 3.57 12.60; O125 9.60 1.15 12.64; O126 8.72 5.77 12.58; O130 7.71 3.10 12.60; O132 12.17 1.53 12.63; Al134 13.47 2.60 12.71; Al138 9.88 -0.52 12.71; Al139 8.98 4.15 13.08; Co141 8.74 5.12 17.16; C142 8.98 4.13 15.23; C143 9.94 5.18 15.50; C144 9.24 6.42 15.62; C145 7.85 6.14 15.59; C146 7.68 4.74 15.46; H147 9.18 3.07 15.34; H148 11.01 5.06 15.48; H149 9.70 7.39 15.70; H150 7.06 6.87 15.65; H151 6.73 4.23 15.38; C152 8.22 3.81 18.69; C153 9.61 4.03 18.71; C154 9.82 5.45 18.89; C155 8.56 6.07 19.07; C156 7.57 5.08 18.86; H157 7.73 2.86 18.52; H158 10.39 3.30 18.57; H159 10.78 5.94 18.92; H160 8.38 7.13 19.21; H161 6.50 5.24 18.86", "the saddle": "Al104 10.76 2.10 11.45; Al111 8.09 1.59 11.76; O118 10.52 3.57 12.54; O125 9.60 1.16 12.64; O126 8.72 5.76 12.63; O130 7.71 3.11 12.60; O132 12.17 1.53 12.61; Al134 13.47 2.60 12.74; Al138 9.88 -0.51 12.63; Al139 8.99 4.13 13.11; Co141 11.42 2.80 15.99; C142 9.46 3.40 15.13; C143 10.46 4.47 15.32; C144 10.12 5.11 16.54; C145 8.98 4.50 17.09; C146 8.58 3.46 16.25; H147 9.52 2.54 14.45; H148 11.12 4.87 14.56; H149 10.63 5.98 16.93; H150 8.50 4.79 18.01; H151 7.76 2.78 16.42; C152 11.47 0.74 16.86; C153 12.32 0.74 15.74; C154 13.32 1.73 15.94; C155 13.09 2.34 17.22; C156 11.93 1.73 17.78; H157 10.58 0.13 16.99; H158 12.21 0.14 14.85; H159 14.16 1.93 15.29; H160 13.69 3.11 17.68; H161 11.48 1.97 18.73", "the path's end": "Al104 10.77 2.12 11.31; Al111 8.09 1.61 11.79; O118 10.48 3.52 12.67; O125 9.66 1.12 12.63; O126 8.71 5.77 12.56; O130 7.73 3.13 12.60; O132 12.18 1.59 12.60; Al134 13.53 2.60 13.17; Al138 9.85 -0.57 12.13; Al139 8.91 4.23 13.28; Co141 10.80 2.01 13.99; C142 8.93 4.22 15.33; C143 9.67 5.44 15.61; C144 8.77 6.46 15.79; C145 7.45 5.94 15.70; C146 7.52 4.59 15.46; H147 9.26 3.25 15.69; H148 10.75 5.54 15.59; H149 9.03 7.50 15.96; H150 6.54 6.52 15.78; H151 6.69 3.91 15.33; C152 12.39 0.50 15.69; C153 13.60 1.09 15.34; C154 13.41 2.51 15.28; C155 12.05 2.78 15.68; C156 11.43 1.53 15.96; H157 12.19 -0.56 15.74; H158 14.50 0.57 15.07; H159 14.21 3.24 15.37; H160 11.66 3.75 15.94; H161 10.48 1.39 16.46"}, "notes_on_the_results": {"doubts": ["The program warned of the lowest product in HSE06-D3(BJ) (dispersion reference change).", "A lower electronic state turned up at intermediate 1, and was relaxed there. The path itself was followed in a higher one.", "Another proposed path, which might be lower, came to nothing in DFT. The path has a hump, at which no saddle was found.", "The total spin changes between intermediate 1 and the saddle. The crossing between the spin states wasn't calculated, and may lie higher or slow the step.", "The program warned of the electronic state or energy of the saddle (changed spin)."]}, "run_times": ["search for the step's paths with the learned potential PET-MAD and D3(BJ), 2 runs (161 atoms): 11,439 to 24,387 s each on 16 vCPUs (AMD EPYC, Intel Xeon).", "first guesses at the step's saddles with the learned potential PET-MAD and D3(BJ), 2 runs (161 atoms): 676 to 709 s each on 16 vCPUs (AMD EPYC).", "searches for saddles and their ends with a learned potential, and not DFT, 6 runs (161 atoms): 37 to 983 s each on one shared H100.", "turning groups about their bonds, with no energies, 2 runs: 3 s each on 4 vCPUs (AMD EPYC, Intel Xeon).", "relaxations with a learned potential, and not DFT, 3 runs (161 atoms): 49 to 98 s each on one shared H100.", "checks of the proposed structures with the learned potential PET-MAD and D3(BJ), 3 runs (161 atoms): 20 to 1,084 s each on 8 vCPUs (AMD EPYC, Intel Xeon).", "r²SCAN+rVV10 relaxation in our DFT code, with the learned potential PET-MAD choosing the steps, 14 runs (140 to 161 atoms): 44 to 588 s each on 16 vCPUs (AMD EPYC, Intel Xeon).", "r²SCAN+rVV10 single point in our DFT code, with a search for lower electronic states, 18 runs (140 to 161 atoms): 43 to 515 s each on 16 vCPUs (AMD EPYC, AMD EPYC 9755, Intel Xeon, Intel Xeon 6975P-C).", "r²SCAN+rVV10 relaxation of a molecule in our DFT code, with the learned potential PET-MAD choosing the steps (21 atoms): 61 s on 16 vCPUs (AMD EPYC).", "r²SCAN+rVV10 single point of a molecule in our DFT code, with a search for lower electronic states (21 atoms): 43 s on 16 vCPUs (Intel Xeon).", "r²SCAN+rVV10 search for saddles and their ends in our DFT code, with the learned potential PET-MAD choosing the steps, 2 runs (161 atoms): 18,863 to 27,619 s each on 16 vCPUs (Intel Xeon).", "search for the lowest product with the learned potential PET-MAD and D3(BJ) (161 atoms): 888 s on 16 vCPUs (AMD EPYC).", "rev-vdW-DF2 single point of a molecule in our DFT code, with a search for lower electronic states (21 atoms): 41 s on 16 vCPUs (AMD EPYC).", "RPBE single point of a molecule in our DFT code, with a search for lower electronic states (21 atoms): 24 s on 16 vCPUs (AMD EPYC).", "HSE06-D3(BJ) single point of a molecule in our DFT code, with a search for lower electronic states (21 atoms): 21 s on one H200.", "ωB97M-V single point of a molecule in our DFT code, with a search for lower electronic states (21 atoms): 33 s on one H100.", "rev-vdW-DF2 single point in our DFT code, with a search for lower electronic states, 4 runs (140 to 161 atoms): 53 to 201 s each on 16 vCPUs (AMD EPYC, Intel Xeon, Intel Xeon 6975P-C).", "RPBE single point in our DFT code, with a search for lower electronic states, 4 runs (140 to 161 atoms): 35 to 64 s each on 16 vCPUs (AMD EPYC, Intel Xeon 6975P-C).", "HSE06-D3(BJ) single point in our DFT code, with a search for lower electronic states (140 atoms): 16 s on one H200.", "ωB97M-V single point in our DFT code, with a search for lower electronic states (140 atoms): 21 s on one H200.", "HSE06-D3(BJ) single point in our DFT code, with a search for lower electronic states, 3 runs (161 atoms): 27 to 35 s each on one H100.", "ωB97M-V single point in our DFT code, with a search for lower electronic states, 3 runs (161 atoms): 59 to 71 s each on one H100.", "r²SCAN+rVV10 force constants by finite differences in our DFT code, 8 runs (21 to 161 atoms): 352 to 2,693 s each on 16 vCPUs (AMD EPYC, Intel Xeon 6975P-C).", "rev-vdW-DF2 single points on 3 structures in our DFT code, with a search for lower electronic states (161 atoms): 559 s on 16 vCPUs (Intel Xeon).", "RPBE single points on 3 structures in our DFT code, with a search for lower electronic states (161 atoms): 217 s on 16 vCPUs (AMD EPYC).", "HSE06-D3(BJ) single points on 3 structures in our DFT code, with a search for lower electronic states (161 atoms): 72 s on one H100."]}